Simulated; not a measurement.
{"formula": "Sr6AuZn", "space_group": "I4/mmm", "property": "plasma frequency and Fermi velocity", "method": {"name": "r²SCAN", "program": "The DFT code and BoltzTraP2 26.3.1", "known_error": "In our tests on 28 metals, its plasma frequencies missed the measured ones by 13% in the median and were mostly too high, most of all in the magnets Fe and FeSn, at 1.7 and 2.6 times the measured."}, "notes": ["BoltzTraP2 interpolated the bands from 87 irreducible k-points. The sums over the Fermi surface are at 300 K, without spin–orbit coupling. The plasma frequency is Drude's, unscreened. All electrons are taken to have one mean free path λ, which isn't calculated. Correlations that make electrons heavier are left out.", "These are the figures of the magnetic order that is given, and can change much with that order."], "caution": "The crystal's structure or ground state is in some doubt; see the notes after the results.", "values": {"plasma_frequency_eV": 2.63, "rms_fermi_velocity_1e5_m_per_s": 4.36, "resistivity_times_mean_free_path_1e-16_ohm_m2": 33.1, "lowest_plasma_frequency_eV": 2.13, "highest_plasma_frequency_eV": 2.85, "resistivity_times_mean_free_path_along_best_axis_1e-16_ohm_m2": 29.2, "resistivity_times_mean_free_path_along_worst_axis_1e-16_ohm_m2": 45.5}, "structure": {"cell": {"a": 5.604, "c": 20.932}, "sites": [["Sr", "4e", 0, 0, 0.2513], ["Sr", "8g", 0, 0.5, 0.0871], ["Au", "2a", 0, 0, 0], ["Zn", "2b", 0, 0, 0.5]], "relaxed_in": "r²SCAN", "starting_structure": "a calculated one from the Alexandria database"}, "ground_state": {"method": "r²SCAN", "program": "dft", "energy_above_hull_meV_per_atom": null, "magnetic_order": "antiferromagnetic", "kind_of_order_is_decided_in_this_method": false}, "notes_on_the_results": {"notes": ["The plasma frequency is 2.85 eV in the ab plane and 2.13 along c, with a root mean square of 2.63. On their own k-mesh, these sums have 0.57 states per eV and atom at the Fermi level.", "The resistivity times λ is 29.2 × 10⁻¹⁶ Ω m² in the ab plane and 45.5 along c, with a harmonic mean of 33.1.", "The remaining notes are on the crystal's structure and ground state.", "The magnetic order is undecided, since the lowest states are too close to rank with confidence. The spin density's absolute value adds up to 2.27 μB per formula unit, and the moments within atomic spheres, without their signs, to 0.07. Before it's relaxed, this state lies 7.7 meV per atom below the one without spin. Another pattern of the spins is too close in energy to rank, so the pattern is in doubt, and with it the bands near the Fermi level. DFT often gives a metal weak moments that the real one lacks, so this one's may not be real.", "A further run with spin–orbit coupling ended with markedly other moments than the ground state's, which may or may not be the coupling's doing.", "The energy above the hull has no value, since the competing phases weren't searched for spins that no one atom holds, which could lower them too."]}, "run_times": {"this_property": ["r²SCAN single point with band energies, 3 runs (8 atoms, 392 k-points, spin-polarised): from 3.7 min (bands at 30 k-points) to 8.3 min (bands at 320 k-points) on 4 vCPUs (Intel Xeon), summing to 17 min.", "BoltzTraP2, band interpolation and Boltzmann transport, 2 runs (8 atoms): 4 s (14 bands, 87 irreducible k-points) and 5 s (10 bands, 30 irreducible k-points) on 4 vCPUs (Intel Xeon).", "Together these used 69 vCPU-minutes."]}}